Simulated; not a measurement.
{"material": "monolayer PtTe₂ on Cu(110)", "family": "contacts to monolayer semiconductors", "design": {"channel": "1T-PtTe2", "contact": "Cu", "face": "(110)"}, "system": "monolayer PtTe₂ on Cu(110)", "channel": "PtTe₂", "contact": "Cu", "contact_structure": "fcc", "contact_face": "(110)", "method": "One unstrained sheet on a slab of the contact, relaxed in r²SCAN+rVV10 by our DFT code, with 0.1 eV of Gaussian smearing, from a structure that the learned potential PET-MAD had chosen and relaxed. The Fermi level and the electrostatic potential are from r²SCAN+rVV10 single points in our DFT code. The work of separation is from r²SCAN+rVV10 single points on the whole and its two parts, in our DFT code. The free sheet's HSE06 band edges, from our DFT code, with corrections for spin–orbit coupling and the k-mesh from r²SCAN+rVV10 in VASP 6.6.1 (our patched build), are placed by the electrostatic potential at the sheet's innermost atoms. The values are the cells' weighted mean. The sheet can shift the work function even of this contact's underside, so that is taken from a single point on each bare slab, with the contact's atoms left in place, in r²SCAN+rVV10 in our DFT code. The change in the vacuum level is counted from that bare underside too, so it includes any change that the sheet makes by moving the contact's top atoms.", "check_against_measurements": {"summary": "Against published spectra of 18 monolayers on clean conductors (such as those of Bruix et al.), hole barriers were 0.20 eV off (root mean square, and 0.64 at worst), and the change from one channel to another 0.13 eV off, while three monolayer transistors' electron barriers (Xing et al. and Liu et al.) were 0.16 to 0.63 eV under the calculated ones. The change from one contact to another is much less sure: in those spectra it was 0.23 eV off, no better than predicting no change (0.20), and in devices, mostly of thicker flakes that were calculated as one sheet, it was 0.34 eV off against 0.42, a gain that rests on one laboratory's series, with only 5 of 14 large calculated changes measured at half their size or more. One more measured contact gave no result, as its relaxation didn't settle. A later comparison, with one spectrum each of MoSSe, WSSe, PtTe₂, phosphorene, arsenene and PbI₂ (such as that of Sakano et al.), was worse: their hole barriers were 0.38 eV off (0.73 for phosphorene), and a change of channel 0.41 eV, against 0.73 for predicting none. Beyond those, only the dichalcogenides of Mo and W, PtSe₂, InSe and GaSe were compared. The other properties, the metallic compounds and most of the other contacts weren't.", "properties": {"electron barrier": {"bar": "missed, with an error of 0.23 eV in a change of contact in spectra, against 0.20 for predicting no change, though it met the bar in devices and, over all the spectra, for a change of channel", "least_change_taken_as_resolved": "0.45 eV"}, "hole barrier": {"bar": "missed, with an error of 0.23 eV in a change of contact in spectra, against 0.20 for predicting no change, though it met the bar in devices and, over all the spectra, for a change of channel", "least_change_taken_as_resolved": "0.45 eV"}}, "failed": {"a barrier's change between two contacts, against spectra": "an error in a change of 0.23 eV, against a bar of 0.40 and 0.20 for predicting no change, though it beat that against devices"}}, "limits": "This is an ideal, clean and static contact to an undoped sheet, unlike a metal that is evaporated straight onto one. The free sheet's edges are moved rigidly, which leaves out the contact's screening of the gap and the mixing of their states. Barriers read from transistors can be far lower. Only pure Fe, Co and Ni have spin, and no charge density wave is looked for, though a contact's free top layer can relax into one. A thin slab's work function and the change in its vacuum level swing with its thickness, and the sheet can settle differently on each slab. Here the two slabs' changes are 0.27 eV apart (6.0% of the work function).", "caution": "Some of these results are doubtful; see the notes after them.", "definitions": "The electron barrier is the sheet's conduction edge less the Fermi level, and the hole barrier the Fermi level less its valence edge. The spacing is between the two facing planes of atoms. The work of separation parts the two without letting either relax.", "free_sheet": {"structure": "1T", "lattice_A": [3.959, 3.959], "ionisation_energy_eV": 4.578, "electron_affinity_eV": 3.926}, "values": {"electron_barrier_eV": 0.7, "hole_barrier_eV": -0.049, "work_function_of_slab_underside_eV": 4.454, "vacuum_level_change_on_adding_sheet_eV": 0.078, "rigid_work_of_separation_J_per_m2": 1.337, "spacing_between_outer_planes_A": 2.4}, "cells": [{"contact_thickness": "7 planes", "contact_strains": [-0.0174, -0.0373], "area_A2": 67.86, "weight": 0.5, "values": {"electron_barrier_eV": 0.717, "hole_barrier_eV": -0.066, "work_function_of_slab_underside_eV": 4.339, "vacuum_level_change_on_adding_sheet_eV": 0.212, "rigid_work_of_separation_J_per_m2": 1.369, "spacing_between_outer_planes_A": 2.411}, "largest_force_eV_per_A": 0.029, "structure_from_learned_potential": {"cell_A": [[0.0, 6.856, 0.0], [-9.896, -3.428, 0.0], [0.0, 0.0, 27.027]], "symbols": ["Te", "Pt", "Te", "Te", "Pt", "Te", "Te", "Pt", "Te", "Te", "Pt", "Te", "Te", "Pt", "Te", "Cu", "Cu", "Cu", "Cu", "Cu", "Cu", "Cu", "Cu", "Cu", "Cu", "Cu", "Cu", "Cu", "Cu", "Cu", "Cu", "Cu", "Cu", "Cu", "Cu", "Cu", "Cu", "Cu", "Cu", "Cu", "Cu", "Cu", "Cu", "Cu", "Cu", "Cu", "Cu", "Cu", "Cu", "Cu", "Cu", "Cu", "Cu", "Cu", "Cu", "Cu", "Cu", "Cu", "Cu", "Cu", "Cu", "Cu", "Cu", "Cu", "Cu", "Cu", "Cu", "Cu", "Cu", "Cu", "Cu"], "positions_A": [[-9.166, -1.047, 20.009], [-9.152, 1.235, 18.569], [-7.16, 0.079, 17.182], [-5.179, -1.056, 20.027], [-5.187, 1.235, 18.591], [-3.226, 0.065, 17.127], [-7.178, 2.372, 20.027], [-7.168, 4.663, 18.591], [-5.19, 3.508, 17.183], [-1.229, -1.035, 20.002], [-1.229, 1.234, 18.548], [0.773, 0.065, 17.124], [-3.19, 2.381, 20.009], [-3.204, 4.664, 18.57], [-1.227, 3.487, 17.096], [-0.01, 3.425, 14.741], [-0.003, 0.0, 14.702], [-2.469, 3.425, 14.743], [-2.477, -0.0, 14.701], [-4.962, 3.432, 14.704], [-4.932, -0.005, 14.772], [-7.445, 3.423, 14.772], [-7.413, 0.004, 14.704], [-8.66, 1.706, 13.448], [-8.657, -1.706, 13.453], [-1.239, 5.145, 13.448], [-1.239, 1.711, 13.441], [-3.714, 5.134, 13.448], [-3.716, 1.723, 13.454], [-6.188, -1.714, 13.457], [-6.185, 1.715, 13.457], [-7.422, 3.428, 12.158], [-7.422, 0.0, 12.158], [-9.896, -3.428, 12.158], [-9.896, 0.0, 12.158], [-2.474, 0.0, 12.158], [-2.474, 3.428, 12.158], [-4.948, 0.0, 12.158], [-4.948, 3.428, 12.158], [-6.185, -1.714, 10.836], [-6.185, 1.714, 10.836], [-8.659, -1.714, 10.836], [-8.659, 1.714, 10.836], [-1.237, 1.714, 10.836], [-1.237, 5.142, 10.836], [-3.711, 1.714, 10.836], [-3.711, 5.142, 10.836], [-4.948, 0.0, 9.55], [-4.948, 3.428, 9.55], [-7.422, 0.0, 9.55], [-7.422, 3.428, 9.55], [0.0, 3.428, 9.55], [0.0, 6.856, 9.55], [-2.474, 3.428, 9.55], [-2.474, 0.0, 9.55], [-3.711, 1.714, 8.212], [-3.711, 5.142, 8.212], [-6.185, 1.714, 8.212], [-6.185, -1.714, 8.212], [-8.659, 1.714, 8.212], [-8.659, -1.714, 8.212], [-1.237, 5.142, 8.212], [-1.237, 1.714, 8.212], [-2.474, 3.428, 7.0], [-2.474, 0.0, 7.0], [-4.948, 3.428, 7.0], [-4.948, 0.0, 7.0], [-7.422, 3.428, 7.0], [-7.422, 0.0, 7.0], [0.0, 0.0, 7.0], [0.0, 3.428, 7.0]]}, "structure_after_dft": {"cell_A": [[0.0, 6.856, 0.0], [-9.896, -3.428, 0.0], [0.0, 0.0, 27.027]], "symbols": ["Te", "Pt", "Te", "Te", "Pt", "Te", "Te", "Pt", "Te", "Te", "Pt", "Te", "Te", "Pt", "Te", "Cu", "Cu", "Cu", "Cu", "Cu", "Cu", "Cu", "Cu", "Cu", "Cu", "Cu", "Cu", "Cu", "Cu", "Cu", "Cu", "Cu", "Cu", "Cu", "Cu", "Cu", "Cu", "Cu", "Cu", "Cu", "Cu", "Cu", "Cu", "Cu", "Cu", "Cu", "Cu", "Cu", "Cu", "Cu", "Cu", "Cu", "Cu", "Cu", "Cu", "Cu", "Cu", "Cu", "Cu", "Cu", "Cu", "Cu", "Cu", "Cu", "Cu", "Cu", "Cu", "Cu", "Cu", "Cu", "Cu"], "positions_A": [[-9.163, -1.012, 19.96], [-9.156, 1.273, 18.543], [-7.175, 0.117, 17.165], [-5.189, -1.019, 19.975], [-5.195, 1.271, 18.556], [-3.231, 0.107, 17.117], [-7.176, 2.409, 19.976], [-7.174, 4.7, 18.558], [-5.199, 3.546, 17.164], [-1.237, -1.004, 19.952], [-1.236, 1.272, 18.526], [0.755, 0.105, 17.118], [-3.205, 2.416, 19.958], [-3.214, 4.701, 18.54], [-1.237, 3.529, 17.087], [-0.004, 3.416, 14.736], [-0.002, -0.0, 14.699], [-2.472, 3.418, 14.734], [-2.473, -0.003, 14.699], [-4.955, 3.434, 14.695], [-4.937, -0.02, 14.749], [-7.435, 3.407, 14.75], [-7.418, 0.007, 14.695], [-8.662, 1.704, 13.439], [-8.657, -1.707, 13.456], [-1.237, 5.145, 13.455], [-1.237, 1.708, 13.433], [-3.709, 5.132, 13.439], [-3.714, 1.721, 13.456], [-6.189, -1.716, 13.452], [-6.182, 1.712, 13.451], [-7.422, 3.428, 12.16], [-7.422, 0.0, 12.16], [-9.896, -3.428, 12.16], [-9.896, 0.0, 12.16], [-2.474, 0.0, 12.16], [-2.474, 3.428, 12.16], [-4.948, 0.0, 12.16], [-4.948, 3.428, 12.16], [-6.185, -1.714, 10.843], [-6.185, 1.714, 10.843], [-8.659, -1.714, 10.843], [-8.659, 1.714, 10.843], [-1.237, 1.714, 10.843], [-1.237, 5.142, 10.843], [-3.711, 1.714, 10.843], [-3.711, 5.142, 10.843], [-4.948, 0.0, 9.562], [-4.948, 3.428, 9.562], [-7.422, 0.0, 9.562], [-7.422, 3.428, 9.562], [0.0, 3.428, 9.562], [0.0, 6.856, 9.562], [-2.474, 3.428, 9.562], [-2.474, 0.0, 9.562], [-3.711, 1.714, 8.227], [-3.711, 5.142, 8.227], [-6.185, 1.714, 8.227], [-6.185, -1.714, 8.227], [-8.659, 1.714, 8.227], [-8.659, -1.714, 8.227], [-1.237, 5.142, 8.227], [-1.237, 1.714, 8.227], [-2.474, 3.428, 7.015], [-2.474, 0.0, 7.015], [-4.948, 3.428, 7.015], [-4.948, 0.0, 7.015], [-7.422, 3.428, 7.015], [-7.422, 0.0, 7.015], [0.0, 0.0, 7.015], [0.0, 3.428, 7.015]]}}, {"contact_thickness": "8 planes", "contact_strains": [-0.0174, -0.0373], "area_A2": 67.86, "weight": 0.5, "values": {"electron_barrier_eV": 0.683, "hole_barrier_eV": -0.032, "work_function_of_slab_underside_eV": 4.568, "vacuum_level_change_on_adding_sheet_eV": -0.056, "rigid_work_of_separation_J_per_m2": 1.306, "spacing_between_outer_planes_A": 2.389}, "largest_force_eV_per_A": 0.04, "structure_from_learned_potential": {"cell_A": [[0.0, 6.856, 0.0], [-9.896, -3.428, 0.0], [0.0, 0.0, 28.34]], "symbols": ["Te", "Pt", "Te", "Te", "Pt", "Te", "Te", "Pt", "Te", "Te", "Pt", "Te", "Te", "Pt", "Te", "Cu", "Cu", "Cu", "Cu", "Cu", "Cu", "Cu", "Cu", "Cu", "Cu", "Cu", "Cu", "Cu", "Cu", "Cu", "Cu", "Cu", "Cu", "Cu", "Cu", "Cu", "Cu", "Cu", "Cu", "Cu", "Cu", "Cu", "Cu", "Cu", "Cu", "Cu", "Cu", "Cu", "Cu", "Cu", "Cu", "Cu", "Cu", "Cu", "Cu", "Cu", "Cu", "Cu", "Cu", "Cu", "Cu", "Cu", "Cu", "Cu", "Cu", "Cu", "Cu", "Cu", "Cu", "Cu", "Cu", "Cu", "Cu", "Cu", "Cu", "Cu", "Cu", "Cu", "Cu"], "positions_A": [[-9.166, -1.046, 21.322], [-9.152, 1.236, 19.882], [-7.16, 0.08, 18.495], [-5.179, -1.056, 21.34], [-5.187, 1.235, 19.903], [-3.226, 0.066, 18.439], [-7.178, 2.372, 21.34], [-7.168, 4.663, 19.904], [-5.19, 3.508, 18.496], [-1.229, -1.034, 21.314], [-1.229, 1.234, 19.861], [0.774, 0.065, 18.437], [-3.19, 2.382, 21.322], [-3.204, 4.665, 19.882], [-1.227, 3.488, 18.409], [-0.01, 3.425, 16.052], [-0.003, 0.0, 16.014], [-2.469, 3.426, 16.054], [-2.477, -0.0, 16.013], [-4.962, 3.432, 16.016], [-4.932, -0.005, 16.083], [-7.444, 3.423, 16.084], [-7.412, 0.004, 16.016], [-8.659, 1.706, 14.758], [-8.657, -1.706, 14.763], [-1.239, 5.146, 14.758], [-1.239, 1.711, 14.751], [-3.714, 5.134, 14.758], [-3.716, 1.723, 14.763], [-6.188, -1.714, 14.766], [-6.185, 1.715, 14.766], [-7.422, 3.428, 13.466], [-7.422, 0.0, 13.466], [-9.896, -3.428, 13.466], [-9.896, 0.0, 13.466], [-2.474, 0.0, 13.466], [-2.474, 3.428, 13.466], [-4.948, 0.0, 13.466], [-4.948, 3.428, 13.466], [-6.185, -1.714, 12.147], [-6.185, 1.714, 12.147], [-8.659, -1.714, 12.147], [-8.659, 1.714, 12.147], [-1.237, 1.714, 12.147], [-1.237, 5.142, 12.147], [-3.711, 1.714, 12.147], [-3.711, 5.142, 12.147], [-4.948, 0.0, 10.847], [-4.948, 3.428, 10.847], [-7.422, 0.0, 10.847], [-7.422, 3.428, 10.847], [0.0, 3.428, 10.847], [0.0, 6.856, 10.847], [-2.474, 3.428, 10.847], [-2.474, 0.0, 10.847], [-3.711, 1.714, 9.547], [-3.711, 5.142, 9.547], [-6.185, 1.714, 9.547], [-6.185, -1.714, 9.547], [-8.659, 1.714, 9.547], [-8.659, -1.714, 9.547], [-1.237, 5.142, 9.547], [-1.237, 1.714, 9.547], [-2.474, 3.428, 8.216], [-2.474, 0.0, 8.216], [-4.948, 3.428, 8.216], [-4.948, 0.0, 8.216], [-7.422, 3.428, 8.216], [-7.422, 0.0, 8.216], [0.0, 0.0, 8.216], [0.0, 3.428, 8.216], [-1.237, 5.142, 7.0], [-1.237, 1.714, 7.0], [-3.711, 5.142, 7.0], [-3.711, 1.714, 7.0], [-6.185, -1.714, 7.0], [-6.185, 1.714, 7.0], [-8.659, -1.714, 7.0], [-8.659, 1.714, 7.0]]}, "structure_after_dft": {"cell_A": [[0.0, 6.856, 0.0], [-9.896, -3.428, 0.0], [0.0, 0.0, 28.34]], "symbols": ["Te", "Pt", "Te", "Te", "Pt", "Te", "Te", "Pt", "Te", "Te", "Pt", "Te", "Te", "Pt", "Te", "Cu", "Cu", "Cu", "Cu", "Cu", "Cu", "Cu", "Cu", "Cu", "Cu", "Cu", "Cu", "Cu", "Cu", "Cu", "Cu", "Cu", "Cu", "Cu", "Cu", "Cu", "Cu", "Cu", "Cu", "Cu", "Cu", "Cu", "Cu", "Cu", "Cu", "Cu", "Cu", "Cu", "Cu", "Cu", "Cu", "Cu", "Cu", "Cu", "Cu", "Cu", "Cu", "Cu", "Cu", "Cu", "Cu", "Cu", "Cu", "Cu", "Cu", "Cu", "Cu", "Cu", "Cu", "Cu", "Cu", "Cu", "Cu", "Cu", "Cu", "Cu", "Cu", "Cu", "Cu"], "positions_A": [[-9.167, -1.035, 21.213], [-9.156, 1.25, 19.795], [-7.173, 0.098, 18.424], [-5.189, -1.044, 21.228], [-5.196, 1.248, 19.81], [-3.232, 0.085, 18.373], [-7.179, 2.385, 21.229], [-7.175, 4.676, 19.811], [-5.198, 3.526, 18.424], [-1.238, -1.025, 21.205], [-1.237, 1.25, 19.776], [0.758, 0.085, 18.373], [-3.205, 2.392, 21.21], [-3.214, 4.678, 19.793], [-1.236, 3.508, 18.342], [-0.001, 3.417, 16.014], [-0.006, 0.002, 15.973], [-2.477, 3.42, 16.015], [-2.472, -0.001, 15.973], [-4.954, 3.436, 15.967], [-4.939, -0.016, 16.04], [-7.436, 3.411, 16.04], [-7.418, 0.008, 15.967], [-8.662, 1.708, 14.74], [-8.656, -1.71, 14.76], [-1.237, 5.14, 14.762], [-1.239, 1.713, 14.732], [-3.711, 5.136, 14.74], [-3.715, 1.718, 14.761], [-6.189, -1.716, 14.754], [-6.183, 1.713, 14.755], [-7.422, 3.428, 13.454], [-7.422, 0.0, 13.454], [-9.896, -3.428, 13.454], [-9.896, 0.0, 13.454], [-2.474, 0.0, 13.454], [-2.474, 3.428, 13.454], [-4.948, 0.0, 13.454], [-4.948, 3.428, 13.454], [-6.185, -1.714, 12.164], [-6.185, 1.714, 12.164], [-8.659, -1.714, 12.164], [-8.659, 1.714, 12.164], [-1.237, 1.714, 12.164], [-1.237, 5.142, 12.164], [-3.711, 1.714, 12.164], [-3.711, 5.142, 12.164], [-4.948, 0.0, 10.873], [-4.948, 3.428, 10.873], [-7.422, 0.0, 10.873], [-7.422, 3.428, 10.873], [0.0, 3.428, 10.873], [0.0, 6.856, 10.873], [-2.474, 3.428, 10.873], [-2.474, 0.0, 10.873], [-3.711, 1.714, 9.59], [-3.711, 5.142, 9.59], [-6.185, 1.714, 9.59], [-6.185, -1.714, 9.59], [-8.659, 1.714, 9.59], [-8.659, -1.714, 9.59], [-1.237, 5.142, 9.59], [-1.237, 1.714, 9.59], [-2.474, 3.428, 8.266], [-2.474, 0.0, 8.266], [-4.948, 3.428, 8.266], [-4.948, 0.0, 8.266], [-7.422, 3.428, 8.266], [-7.422, 0.0, 8.266], [0.0, 0.0, 8.266], [0.0, 3.428, 8.266], [-1.237, 5.142, 7.06], [-1.237, 1.714, 7.06], [-3.711, 5.142, 7.06], [-3.711, 1.714, 7.06], [-6.185, -1.714, 7.06], [-6.185, 1.714, 7.06], [-8.659, -1.714, 7.06], [-8.659, 1.714, 7.06]]}}], "notes_on_the_results": {"notes": ["the sheet is chemically bound, by over 1 J/m², so mixed states may lie in its gap, and the barriers only say where the free sheet's edges would lie"]}, "run_times": ["starting structure from the learned potential PET-MAD, 2 runs (71 to 79 atoms): 61 s each on 16 vCPUs (AMD EPYC).", "r²SCAN+rVV10 relaxation in our DFT code, 2 runs (71 to 79 atoms): 329 to 341 s each on 16 vCPUs (AMD EPYC).", "r²SCAN+rVV10 single point in our DFT code, 2 runs (71 to 79 atoms): 152 to 177 s each on 60 vCPUs (AMD EPYC, Intel Xeon).", "r²SCAN+rVV10 single points on the whole and its two parts in our DFT code, 2 runs (71 to 79 atoms): 532 to 1,422 s each on 16 vCPUs (Intel Xeon).", "single point in r²SCAN+rVV10, in our DFT code, 2 runs (56 to 64 atoms): 91 to 116 s each on 16 vCPUs (AMD EPYC)."]}